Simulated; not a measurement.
{"formula": "Fr2Cu3SnF12", "space_group": "R-3m", "property": "a calculation that gave no result", "of": {"calculation": "magnetocrystalline anisotropy", "settings": {"functional": "r2SCAN", "self-consistent": false}}, "method": {"name": "magnetocrystalline anisotropy, for the crystal as relaxed in r²SCAN+U (U = 3 eV on Cu)", "program": "dft"}, "notes": ["The remaining notes are on the crystal's structure and ground state.", "Nearly all the compounds of Fr from which the hull is built are copies of like elements' compounds, so a missing competing phase is likelier than usual.", "A non-collinear magnetic order, of which none was calculated, may be lower.", "In our tests on five chlorides and bromides, the gap in r²SCAN with a U was up to 1.5 eV too narrow. We have tested no fluoride, whose gap may be several eV too narrow.", "r²SCAN+U can choose the wrong magnetic order, or give one to a crystal that really has none."], "caution": "The crystal's structure or ground state is in some doubt; see the notes after the results.", "structure": {"cell": {"a": 7.164, "c": 20.341}, "sites": [["Fr", "6c", 0, 0, 0.3921], ["Cu", "9d", 0.5, 0, 0.5], ["Sn", "3a", 0, 0, 0], ["F", "18h", 0.1291, 0.8709, 0.1817], ["F", "18h", 0.1322, 0.8678, 0.9458]], "relaxed_in": "r²SCAN+U (U = 3 eV on Cu)", "starting_structure": "a guess, made by putting other elements into another crystal's structure, with its cell estimated from like compounds, by learned potentials and a fit to DFT's volumes"}, "ground_state": {"method": "r²SCAN+U", "program": "dft", "energy_above_hull_meV_per_atom": 0, "magnetic_order": "ferrimagnetic", "kind_of_order_is_decided_in_this_method": false}, "notes_on_the_results": {"notes": ["The anisotropy is not settled, since second variation couldn't be solved, and self-consistent runs alone aren't made for an order of so low a symmetry. The finest k-mesh has 36 points, with a smearing of 0.05 eV.", "The remaining notes are on the crystal's structure and ground state.", "The magnetic order is undecided, since the lowest states are too close to rank with confidence.", "The gap depends on the order: in r²SCAN+U and on the same k-points, another state, with opposed spins and no net moment, has a gap that is 0.19 eV wider.", "In its magnetic order, a distortion shifts atoms by up to 0.01 Å, which is averaged out in the structure that is given."]}, "run_times": {"this_calculation": ["r²SCAN single point with force-theorem magnetic anisotropy, stopped by an error (18 atoms, 36 k-points, spin-polarised): 55 s on 16 vCPUs (Intel Xeon).", "r²SCAN single point (18 atoms, 36 k-points, spin-polarised): 40 s on 4 vCPUs (AMD EPYC).", "pymatgen, Ewald sums of magnetic dipoles: 1 s on 4 vCPUs (AMD EPYC).", "Together these used 17 vCPU-minutes."]}}